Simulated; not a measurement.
{"formula": "Cu2BeSiTe4", "space_group": "I-42m", "property": "Raman spectrum", "method": {"name": "harmonic modes at Γ, from force constants by displacements in r²SCAN+rVV10, and Born charges and Raman tensors by perturbation theory in r²SCAN, with Placzek's formula for a powder's areas at 532 nm and 300 K, off resonance", "program": "The DFT code, with our own scripts for the modes, their symmetries and their areas", "known_error": "In our tests on 40 insulators, half of 110 measured Raman lines were met within 1.4%, and nine in ten within 7%."}, "notes": ["Strongest means of largest area. Widths aren't calculated, and a narrow line may stand taller.", "Only a few kinds of bond are examined in naming a mode's motion, so it may also stretch others.", "The values leave out spin–orbit coupling.", "The remaining notes are on the crystal's structure and ground state.", "The ground state's two gaps alone don't show whether spin–orbit coupling has inverted the bands.", "r²SCAN+rVV10 puts Cu's and Ag's filled d levels too high, so such a compound's gap is typically 0.6 to 1.1 eV too narrow, and can close.", "With spin–orbit coupling a gap in r²SCAN+rVV10 is usually too narrow, unless the bands are inverted, so it needn't be nearer the real one than the gap without."], "caution": "Some of these results are doubtful; see the notes after them.", "values": {"lines_allowed_by_symmetry": 14, "strongest_line_cm-1": null, "strongest_line_percent_of_area": null, "strongest_line_efficiency_1e-9_per_cm_per_sr": null, "total_efficiency_1e-9_per_cm_per_sr": null, "lines": [{"frequency_cm-1": 67, "symmetry": "E", "area_percent_of_strongest": null, "kinetic_energy_and_motion": "Te 72%, Cu 21%"}, {"frequency_cm-1": 78, "symmetry": "B1", "area_percent_of_strongest": null, "kinetic_energy_and_motion": "Cu 54%, Te 46%"}, {"frequency_cm-1": 92, "symmetry": "E", "area_percent_of_strongest": null, "kinetic_energy_and_motion": "Te 66%, Cu 31%"}, {"frequency_cm-1": 109, "symmetry": "B2", "area_percent_of_strongest": null, "kinetic_energy_and_motion": "Te 90%"}, {"frequency_cm-1": 135, "symmetry": "A1", "area_percent_of_strongest": null, "kinetic_energy_and_motion": "Te 100%"}, {"frequency_cm-1": 156, "symmetry": "A1", "area_percent_of_strongest": null, "kinetic_energy_and_motion": "Te 100%"}, {"frequency_cm-1": 169, "symmetry": "B2", "area_percent_of_strongest": null, "kinetic_energy_and_motion": "Cu 81%, Te 19%; stretches Cu–Te"}, {"frequency_cm-1": 172, "symmetry": "E", "area_percent_of_strongest": null, "kinetic_energy_and_motion": "Cu 68%, Te 31%; stretches Cu–Te"}, {"frequency_cm-1": 187, "symmetry": "E", "area_percent_of_strongest": null, "kinetic_energy_and_motion": "Cu 60%, Te 40%; stretches Cu–Te"}, {"frequency_cm-1": 202, "symmetry": "B1", "area_percent_of_strongest": null, "kinetic_energy_and_motion": "Te 54%, Cu 46%; stretches Cu–Te"}, {"frequency_cm-1": 317, "symmetry": "B2", "area_percent_of_strongest": null, "kinetic_energy_and_motion": "Si 76%"}, {"frequency_cm-1": 319, "symmetry": "E", "area_percent_of_strongest": null, "kinetic_energy_and_motion": "Si 82%"}, {"frequency_cm-1": 392, "symmetry": "E", "area_percent_of_strongest": null, "kinetic_energy_and_motion": "Be 91%; stretches Be–Te"}, {"frequency_cm-1": 468, "symmetry": "B2", "area_percent_of_strongest": null, "kinetic_energy_and_motion": "Be 83%; stretches Be–Te"}], "optical_modes_by_where_symmetry_allows_them": {"Raman": "2A1 + 2B1", "Raman and infrared": "4B2 + 6E", "neither Raman nor infrared": "A2"}, "mean_electronic_permittivity": 10.71}, "structure": {"cell": {"a": 5.786, "c": 11.838}, "sites": [["Cu", "4d", 0, 0.5, 0.25], ["Be", "2a", 0, 0, 0], ["Si", "2b", 0, 0, 0.5], ["Te", "8i", 0.244, 0.244, 0.1245]], "relaxed_in": "r²SCAN+rVV10", "starting_structure": "a calculated one, made by putting other elements into a structure from the Materials Project or the Crystallography Open Database and relaxing it with the learned potential PET-OMat"}, "ground_state": {"method": "r²SCAN+rVV10", "program": "dft", "energy_above_hull_meV_per_atom": 33, "magnetic_order": "none"}, "notes_on_the_results": {"notes": ["In r²SCAN+rVV10 the least direct gap is only 0.54 eV, under our limit of 0.7 eV, below which a response of third order depends strongly on the gap, and may not be converged. So the lines' areas are unsettled, and nothing that rests on them counts as a value.", "By the unsettled areas, the line of largest area, at 135 cm⁻¹ and of symmetry A1, has an efficiency of 32497 × 10⁻⁹ per cm and steradian, and 41% of the area of all the transverse lines. Together, they have 79849 × 10⁻⁹ per cm and steradian.", "In the vibration at 135 cm⁻¹, with the largest move of an atom taken as 0.1 Å, the first-order changes of length include +0.09 Å for Be–Te (2.48 Å long) and −0.07 Å for Si–Te (2.56 Å long).", "With a least direct gap of only 0.54 eV in r²SCAN+rVV10, the Raman strengths are rough, and in our test a gap of 1.2 eV gave ZnO the wrong strongest line. They grow fast as a gap narrows, so any error in the gap shows in them, and a laser of 2.33 eV that is near the real gap, or above it, gives other strengths, by resonance.", "Polar modes are given at their transverse frequencies, with only the Raman area that is scattered within about 15 cm⁻¹ of those. Their longitudinal and oblique waves scatter at other frequencies, up to 475 cm⁻¹, and are left out of the lines, the total and the shares.", "A separate calculation of its harmonic spectrum, by frozen waves, found no imaginary mode at its own wavevectors."]}, "run_times": {"this_property": ["r²SCAN+rVV10 finite-difference Γ-point phonons with their ground state (8 atoms, 200 k-points): 5.7 min on 4 vCPUs (Intel Xeon Platinum 8488C).", "r²SCAN DFPT permittivity and Born charges with their ground state (8 atoms, 200 k-points, further k-points of its own for the field's response): 3.0 min on 4 vCPUs (Intel Xeon 6975P-C).", "r²SCAN DFPT Raman tensors and χ⁽²⁾ with their ground state (8 atoms, 4×4×4 k-mesh, 9×9×9 k-mesh for the density and further k-points of its own for the field's response): 10 min on 16 vCPUs (AMD EPYC).", "Together these used 3.3 vCPU-hours."]}}